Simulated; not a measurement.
{"formula": "MgHfIr2", "space_group": "P4/mmm", "property": "Bader charges", "method": {"name": "r²SCAN, with Bader's analysis of the density", "program": "our DFT code", "known_error": "In our tests on over 100 crystals, our DFT code's and VASP's mean charges of an element differed by 0.01 e in the median, and by about 0.3 e at most, in perchlorates, where our DFT code's match a calculation with all the electrons."}, "notes": ["A Bader charge is not an oxidation state: in a salt it's usually smaller, and in an alloy it also counts how the atoms share the space.", "Our own script averages the atoms' charges, and gives any maximum of the density on a bond between two like atoms of a non-metal or metalloid to those atoms.", "Electrons between the atoms, as in an electride, count as an atom's unless the density has a maximum there.", "The values leave out spin–orbit coupling."], "structure": {"cell": {"a": 4.41, "c": 3.288}, "sites": [["Mg", "1a", 0, 0, 0], ["Hf", "1c", 0.5, 0.5, 0], ["Ir", "2e", 0, 0.5, 0.5]], "relaxed_in": "r²SCAN", "starting_structure": "a calculated one from the Open Quantum Materials Database"}, "values": {"mean_charges_e": {"Mg": 1.63, "Hf": 1.79, "Ir": -1.71}, "mean_basin_volumes_Å3": {"Mg": 4.9, "Hf": 11.8, "Ir": 23.6}}, "ground_state": {"method": "r²SCAN", "program": "our DFT code", "energy_above_hull_meV_per_atom": 43, "magnetic_order": "none"}, "notes_on_the_results": {"notes": ["The remaining notes are on the crystal's structure and ground state.", "The crystal lies 43 meV per atom above another structure of this formula, one from the Materials Project in space group Fm-3m."]}, "run_times": {"this_property": ["Our DFT code, r²SCAN single point with Bader charges (4 atoms, 3,240 k-points): 39 s on 4 vCPUs (Intel Xeon)."]}}